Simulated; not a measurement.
{"formula": "Ta2Al3", "space_group": "Fdd2", "property": "Bader charges", "method": {"name": "r²SCAN, with Bader's analysis of the density", "program": "our DFT code", "known_error": "In our tests on over 100 crystals, our DFT code's and VASP's mean charges of an element differed by 0.01 e in the median, and by about 0.3 e at most, in perchlorates, where our DFT code's match a calculation with all the electrons."}, "notes": ["Sites are numbered by element in the order of the structure's list, and are given only where an element's atoms differ by 0.05 e or more.", "A Bader charge is not an oxidation state: in a salt it's usually smaller, and in an alloy it also counts how the atoms share the space.", "Our own script averages the atoms' charges, and gives any maximum of the density on a bond between two like atoms of a non-metal or metalloid to those atoms.", "Electrons between the atoms, as in an electride, count as an atom's unless the density has a maximum there.", "The values leave out spin–orbit coupling."], "structure": {"cell": {"a": 9.145, "b": 13.207, "c": 5.301}, "sites": [["Ta", "16b", 0.0626, 0.1953, 0], ["Al", "8a", 0, 0, 0.1198], ["Al", "16b", 0.0647, 0.1129, 0.5134]], "relaxed_in": "r²SCAN", "starting_structure": "a calculated one from the Alexandria database"}, "values": {"mean_charges_e": {"Ta": -0.02, "Al": 0.01}, "charges_of_unlike_sites_e": {"Al1": -0.3, "Al2": 0.17}, "mean_basin_volumes_Å3": {"Ta": 19.5, "Al": 13.7}}, "ground_state": {"method": "r²SCAN", "program": "our DFT code", "energy_above_hull_meV_per_atom": 89, "magnetic_order": "none"}, "run_times": {"this_property": ["Our DFT code, r²SCAN single point with Bader charges (10 atoms, 576 k-points): 73 s on 4 vCPUs (AMD EPYC)."]}}